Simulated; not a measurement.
{"material": "amorphous Si₀.₆B₀.₄O₁.₈ on monolayer WS₂", "family": "amorphous insulators on monolayer channels", "design": {"channel": "WS2", "host": "Si", "guest": "B", "share": 0.4, "nitrogen": 0}, "what": "one periodic stack of amorphous Si₀.₆B₀.₄O₁.₈ and monolayer WS₂, with two interfaces", "formula": "W12B20H8O94S24Si30", "method": "A stack is periodic, with one perfect trigonal prismatic sheet of 12 formula units between the two faces of a film of the insulator. The film was melted and quenched alone by the learned potential PET-MAD, with every mass set to 25 u, and four hydrogens on each face, which extra anions balance (two H₂O in an oxide). Restraints kept it within 21 Å, the anions apart, and each hydrogen on an anion near its face. That potential, with D3's dispersion, laid the sheet on the film and set the stack's height. Then r²SCAN+rVV10 relaxed its atoms for up to about eight steps at Γ, and r²SCAN at one other k-point lined up the sheet and the film's middle by the potentials at their atoms. The insulator's edges are medians over 6 cells of the glass alone, which PET-MAD quenched and r²SCAN relaxed. They are from PBE0 with 1/ε∞ of exact exchange, in one snapshot of PET-MAD's zero-point and 300 K vibrations. The sheet is cut from the 2H crystal, as r²SCAN+rVV10 relaxes that. Its edges are the free sheet's in HSE06, each moved as spin–orbit coupling moves r²SCAN's. The code is our DFT code, but for the crystal, the spin–orbit shifts and the glass's ε∞, which are VASP's.", "check_against_measurements": {"summary": "This method failed its check, against 20 barriers for holes by photoemission on MoS₂ and WS₂ of one or more layers. A change of insulator was 1.31 eV off (root mean square), where 0.5 was allowed and predicting no change gives 1.28. The values were 1.0 eV off, and the worst, one each of TiO₂ and ZnO, 2.5 eV. Three changes of channel on silica were 0.95 eV off, against 0.57. Six conduction edges by internal photoemission were from 0.4 eV too low to 1.4 eV too high. These figures are from before hydrogen was tethered to the anions in the melt. The channel's gap, which the barrier for electrons subtracts, is unchecked, as are the density, the permittivity and the bonds.", "properties": {}}, "caveats": ["The barriers rest on the dipoles of the film's faces, which the potential and the assumed amount of hydrogen set, and the standard errors leave that out. The potential feels no long-range field, and nothing keeps a film unpolarised. So a stack's barriers are for the film's middle, between faces whose own can differ by 2 eV. An insulator that is grown on a sheet may meet it quite differently, and its screening of the sheet's gap isn't included.", "A stack has a gap if r²SCAN gives it over 0.3 eV at its one k-point. The others are averaged in, and the mean is unsound if they are the majority.", "By our own rule, a cell is partly crystallised if its cations' strongest Bragg peak is over half a perfect crystal's. Glassy ones have 0.15 to 0.4 of it, and some lie between.", "The hybrid's gaps of these glasses can miss those of real films by about 2 eV either way. Silica's is 9.9 eV against a measured 8.9 (Afanas'ev and Stesmans, 2000).", "The quick quench leaves defects in some films, such as molecules of water, or silicon with under four anions."], "against_photoemission": "This very pair wasn't compared. In the check's SiO₂ on monolayer WS₂, the barrier for holes is 0.97 eV above one group's measured value. In the check's SiO₂ on multilayer WS₂, the insulator's conduction edge over the channel's valence edge is 0.59 eV above one group's measured value, and the barrier for holes is 0.85 eV above one group's measured value. This design may miss by another amount.", "this_stack": {"electron_barrier_ev": 3.082, "hole_barrier_ev": 5.222, "r2scan_gap_at_one_k_point_ev": 2.487}, "mean_of_all_stacks": {"electron_barrier_ev": 3.089, "hole_barrier_ev": 5.216, "percent_with_a_gap": 93.75}, "partly_crystallised": false, "strongest_bragg_peak_of_the_cations": 0.192, "closest_pair_across_without_hydrogen": {"atoms": "S–O", "angstrom": 2.88}, "hydrogens_on_no_anion": 0, "oxygens_with_two_or_more_hydrogens": 0, "silicons_with_under_four_anions": 0, "quench_ps": 14.4, "structure_from_learned_potential": {"lattice_angstrom": [[10.97, 0.0, 0.0], [-5.485, 9.5, 0.0], [0.0, 0.0, 28.199]], "sites_fractional": [["W", 0.1768, 0.6628, 0.0536], ["S", 0.8429, 0.3303, 0.9965], ["S", 0.84, 0.3273, 0.107], ["W", 0.3412, 0.996, 0.0525], ["S", 0.0111, 0.6619, 0.9987], ["S", 0.0074, 0.662, 0.1081], ["W", 0.1746, 0.1623, 0.0524], ["S", 0.8412, 0.8279, 0.9971], ["S", 0.8419, 0.8293, 0.1071], ["W", 0.3415, 0.4956, 0.053], ["S", 0.0082, 0.1625, 0.9966], ["S", 0.0065, 0.1614, 0.1075], ["W", 0.5078, 0.8295, 0.0521], ["S", 0.176, 0.4972, 0.9979], ["S", 0.1741, 0.4946, 0.1086], ["W", 0.5077, 0.329, 0.0523], ["S", 0.1742, 0.9953, 0.9969], ["S", 0.1743, 0.9958, 0.108], ["W", 0.6746, 0.6618, 0.0524], ["S", 0.341, 0.3297, 0.997], ["S", 0.3413, 0.3287, 0.1081], ["W", 0.8413, 0.9956, 0.0518], ["S", 0.5076, 0.662, 0.997], ["S", 0.5093, 0.6644, 0.1078], ["W", 0.6741, 0.1627, 0.0512], ["S", 0.3405, 0.8286, 0.9972], ["S", 0.3432, 0.8309, 0.1084], ["W", 0.8408, 0.4947, 0.0525], ["S", 0.5067, 0.1623, 0.9964], ["S", 0.5093, 0.163, 0.1075], ["W", 0.0088, 0.8295, 0.0525], ["S", 0.6752, 0.4959, 0.9969], ["S", 0.6749, 0.4958, 0.1078], ["W", 0.0084, 0.3288, 0.0523], ["S", 0.6743, 0.9951, 0.996], ["S", 0.6746, 0.9978, 0.1062], ["Si", 0.1848, 0.9801, 0.7305], ["O", 0.7802, 0.0971, 0.5076], ["Si", 0.8028, 0.2866, 0.2402], ["O", 0.9467, 0.2611, 0.4403], ["O", 0.0906, 0.442, 0.6543], ["Si", 0.9157, 0.6595, 0.8479], ["O", 0.2355, 0.6681, 0.8906], ["O", 0.9637, 0.421, 0.3696], ["O", 0.3597, 0.9408, 0.2437], ["O", 0.3243, 0.5172, 0.8687], ["O", 0.8651, 0.4336, 0.7493], ["Si", 0.4282, 0.811, 0.4902], ["O", 0.6275, 0.9057, 0.2758], ["B", 0.3164, 0.0687, 0.6446], ["O", 0.9333, 0.1627, 0.3549], ["O", 0.9695, 0.9423, 0.8941], ["O", 0.3348, 0.3556, 0.5115], ["Si", 0.8214, 0.8396, 0.5964], ["O", 0.6378, 0.0916, 0.5835], ["Si", 0.2451, 0.3255, 0.3385], ["B", 0.9639, 0.162, 0.6959], ["O", 0.532, 0.5845, 0.5118], ["O", 0.5505, 0.8648, 0.5299], ["O", 0.8612, 0.4113, 0.6468], ["Si", 0.5357, 0.8463, 0.3929], ["Si", 0.0847, 0.9211, 0.541], ["O", 0.1185, 0.6356, 0.7761], ["Si", 0.6948, 0.3332, 0.7551], ["O", 0.9033, 0.6771, 0.9043], ["O", 0.5587, 0.0033, 0.3999], ["Si", 0.0177, 0.5784, 0.2409], ["O", 0.5528, 0.2065, 0.4497], ["B", 0.9455, 0.9831, 0.7544], ["O", 0.8982, 0.0517, 0.2643], ["O", 0.9193, 0.4291, 0.2126], ["O", 0.5977, 0.6593, 0.2972], ["O", 0.6076, 0.3056, 0.6101], ["O", 0.2843, 0.6889, 0.5135], ["O", 0.9044, 0.0685, 0.7326], ["Si", 0.9824, 0.4874, 0.7906], ["O", 0.4693, 0.3825, 0.8722], ["O", 0.7957, 0.7958, 0.6516], ["B", 0.3362, 0.9921, 0.2835], ["O", 0.9873, 0.901, 0.587], ["O", 0.3961, 0.0435, 0.6137], ["Si", 0.2264, 0.2708, 0.6456], ["O", 0.7261, 0.7031, 0.5631], ["O", 0.5221, 0.5792, 0.8056], ["B", 0.3928, 0.5566, 0.657], ["O", 0.5806, 0.4336, 0.2985], ["O", 0.6825, 0.3202, 0.2576], ["O", 0.8047, 0.2345, 0.87], ["O", 0.1739, 0.3658, 0.3819], ["O", 0.635, 0.2812, 0.7025], ["Si", 0.8964, 0.9897, 0.8546], ["O", 0.3166, 0.1924, 0.6425], ["O", 0.1303, 0.6047, 0.5926], ["O", 0.8969, 0.2338, 0.6822], ["Si", 0.6865, 0.003, 0.5515], ["B", 0.5944, 0.8961, 0.8651], ["O", 0.9826, 0.8578, 0.4951], ["O", 0.3913, 0.4621, 0.3239], ["B", 0.8791, 0.8797, 0.4773], ["O", 0.0189, 0.9298, 0.7313], ["Si", 0.9665, 0.187, 0.2988], ["O", 0.3327, 0.0316, 0.3984], ["O", 0.7837, 0.6621, 0.8243], ["O", 0.4381, 0.1102, 0.3082], ["O", 0.2213, 0.8785, 0.7617], ["O", 0.3304, 0.4195, 0.6707], ["Si", 0.1977, 0.2378, 0.5384], ["O", 0.4905, 0.7614, 0.8747], ["B", 0.1354, 0.7656, 0.7883], ["Si", 0.0044, 0.3059, 0.3875], ["Si", 0.5865, 0.7918, 0.318], ["Si", 0.9684, 0.2917, 0.858], ["Si", 0.6489, 0.1672, 0.8477], ["O", 0.7001, 0.5252, 0.6639], ["O", 0.2387, 0.971, 0.6782], ["B", 0.4762, 0.4433, 0.5057], ["B", 0.5255, 0.5172, 0.3073], ["O", 0.9113, 0.949, 0.8008], ["O", 0.7777, 0.3569, 0.5177], ["Si", 0.404, 0.4515, 0.8363], ["O", 0.0214, 0.5517, 0.2975], ["Si", 0.3097, 0.0764, 0.3465], ["O", 0.1366, 0.2771, 0.2931], ["O", 0.9589, 0.6855, 0.2306], ["O", 0.383, 0.175, 0.8241], ["Si", 0.5334, 0.1556, 0.5835], ["O", 0.0573, 0.2193, 0.5141], ["O", 0.1947, 0.0879, 0.537], ["O", 0.9083, 0.5111, 0.8373], ["O", 0.0609, 0.7808, 0.8245], ["B", 0.5457, 0.2633, 0.4923], ["O", 0.5315, 0.6431, 0.6662], ["Si", 0.924, 0.1445, 0.4792], ["B", 0.9476, 0.362, 0.6604], ["O", 0.2095, 0.944, 0.3094], ["O", 0.4913, 0.1776, 0.5311], ["B", 0.3498, 0.6707, 0.8791], ["B", 0.4726, 0.2638, 0.8584], ["O", 0.0122, 0.5792, 0.5105], ["B", 0.311, 0.2117, 0.7925], ["O", 0.4726, 0.7602, 0.4418], ["Si", 0.7473, 0.9961, 0.2369], ["O", 0.7405, 0.1323, 0.2151], ["O", 0.8898, 0.276, 0.2848], ["O", 0.3222, 0.6121, 0.6335], ["O", 0.6304, 0.4287, 0.7756], ["O", 0.441, 0.7663, 0.3445], ["O", 0.7349, 0.8963, 0.1929], ["B", 0.8915, 0.4647, 0.5146], ["O", 0.676, 0.8529, 0.3682], ["B", 0.1804, 0.5534, 0.6266], ["O", 0.5632, 0.3963, 0.4913], ["O", 0.2624, 0.14, 0.7516], ["Si", 0.6811, 0.6563, 0.679], ["O", 0.6578, 0.2067, 0.7917], ["O", 0.5713, 0.2376, 0.8768], ["O", 0.2944, 0.3261, 0.8018], ["Si", 0.6645, 0.5898, 0.7841], ["O", 0.1792, 0.6533, 0.2206], ["B", 0.9237, 0.4679, 0.3311], ["B", 0.6684, 0.6874, 0.5187], ["O", 0.7303, 0.9246, 0.8661], ["O", 0.7791, 0.9578, 0.5841], ["O", 0.0837, 0.1789, 0.6753], ["O", 0.2675, 0.1958, 0.3529], ["B", 0.6854, 0.4017, 0.2952], ["O", 0.0155, 0.3657, 0.8057], ["Si", 0.1539, 0.681, 0.5422], ["O", 0.1935, 0.2924, 0.5915], ["O", 0.9912, 0.1593, 0.8587], ["O", 0.9141, 0.0047, 0.4557], ["O", 0.0763, 0.4041, 0.8969], ["O", 0.5619, 0.9983, 0.8546], ["Si", 0.7022, 0.3808, 0.6554], ["O", 0.1641, 0.8318, 0.5471], ["O", 0.708, 0.6796, 0.7359], ["O", 0.7884, 0.4472, 0.329], ["Si", 0.462, 0.0475, 0.4311], ["O", 0.7404, 0.7792, 0.4824], ["O", 0.3972, 0.9354, 0.4742], ["H", 0.2875, 0.8466, 0.2345], ["H", 0.7369, 0.8119, 0.2006], ["H", 0.2333, 0.6096, 0.2291], ["H", 0.9957, 0.7646, 0.252], ["H", 0.9736, 0.6737, 0.9243], ["H", 0.1155, 0.5117, 0.8952], ["H", 0.9305, 0.8452, 0.9041], ["H", 0.222, 0.4504, 0.8805]]}, "structure_after_r2scan": {"lattice_angstrom": [[10.97, 0.0, 0.0], [-5.485, 9.5, 0.0], [0.0, 0.0, 28.199]], "sites_fractional": [["W", 0.1892, 0.6494, 0.0526], ["S", 0.8551, 0.3164, 0.9957], ["S", 0.853, 0.3139, 0.1069], ["W", 0.3543, 0.9823, 0.0521], ["S", 0.0226, 0.6486, 0.9973], ["S", 0.0203, 0.6481, 0.1077], ["W", 0.1873, 0.1487, 0.0522], ["S", 0.8538, 0.8156, 0.9971], ["S", 0.855, 0.8161, 0.1075], ["W", 0.3549, 0.4823, 0.0525], ["S", 0.0214, 0.1494, 0.9961], ["S", 0.0204, 0.1489, 0.1077], ["W", 0.5213, 0.816, 0.0518], ["S", 0.1896, 0.4833, 0.9971], ["S", 0.1875, 0.4818, 0.1081], ["W", 0.5208, 0.3154, 0.052], ["S", 0.1875, 0.9823, 0.9964], ["S", 0.1877, 0.9821, 0.1079], ["W", 0.6876, 0.6483, 0.0523], ["S", 0.3538, 0.3155, 0.9965], ["S", 0.3544, 0.315, 0.1079], ["W", 0.8543, 0.9829, 0.0519], ["S", 0.5211, 0.6483, 0.9965], ["S", 0.5217, 0.6498, 0.1079], ["W", 0.6872, 0.1493, 0.0508], ["S", 0.3548, 0.816, 0.9966], ["S", 0.3556, 0.8165, 0.108], ["W", 0.8535, 0.4814, 0.0519], ["S", 0.5193, 0.1486, 0.9958], ["S", 0.5219, 0.1491, 0.1075], ["W", 0.0213, 0.8159, 0.0522], ["S", 0.687, 0.4818, 0.9963], ["S", 0.6876, 0.4814, 0.1079], ["W", 0.0211, 0.3157, 0.0518], ["S", 0.6876, 0.9818, 0.9955], ["S", 0.6873, 0.9848, 0.1064], ["Si", 0.1908, 0.9884, 0.7324], ["O", 0.7813, 0.0994, 0.5073], ["Si", 0.7957, 0.2769, 0.2415], ["O", 0.9477, 0.2725, 0.4423], ["O", 0.0968, 0.4552, 0.6562], ["Si", 0.9027, 0.6598, 0.8503], ["O", 0.2428, 0.6892, 0.8884], ["O", 0.9655, 0.4322, 0.3698], ["O", 0.3394, 0.9406, 0.2487], ["O", 0.3183, 0.5324, 0.8636], ["O", 0.8628, 0.4432, 0.7496], ["Si", 0.4375, 0.8118, 0.4925], ["O", 0.6139, 0.8862, 0.2751], ["B", 0.3273, 0.0757, 0.6472], ["O", 0.9221, 0.1687, 0.3576], ["O", 0.9221, 0.9298, 0.8902], ["O", 0.3384, 0.3658, 0.5092], ["Si", 0.8328, 0.8485, 0.5959], ["O", 0.6431, 0.0951, 0.584], ["Si", 0.2397, 0.3204, 0.3425], ["B", 0.9683, 0.1697, 0.6947], ["O", 0.5427, 0.5905, 0.5114], ["O", 0.5592, 0.8631, 0.5325], ["O", 0.8663, 0.4196, 0.6464], ["Si", 0.5359, 0.8437, 0.3936], ["Si", 0.0952, 0.9312, 0.5399], ["O", 0.1127, 0.6448, 0.7792], ["Si", 0.6923, 0.3407, 0.7543], ["O", 0.8804, 0.6713, 0.9061], ["O", 0.555, 0.9995, 0.3997], ["Si", 0.9854, 0.5747, 0.2399], ["O", 0.5534, 0.2062, 0.4493], ["B", 0.9469, 0.9801, 0.7487], ["O", 0.8851, 0.0391, 0.2709], ["O", 0.8972, 0.4226, 0.2125], ["O", 0.5967, 0.6481, 0.302], ["O", 0.6134, 0.3115, 0.6089], ["O", 0.2914, 0.6912, 0.5154], ["O", 0.9061, 0.0692, 0.7292], ["Si", 0.9767, 0.4946, 0.7922], ["O", 0.4711, 0.4042, 0.8696], ["O", 0.8053, 0.8035, 0.6506], ["B", 0.3206, 0.9918, 0.2892], ["O", 0.9986, 0.9093, 0.5862], ["O", 0.4023, 0.05, 0.6142], ["Si", 0.2344, 0.2787, 0.6455], ["O", 0.7374, 0.7136, 0.562], ["O", 0.5179, 0.5893, 0.8004], ["B", 0.4003, 0.565, 0.6555], ["O", 0.5658, 0.4165, 0.2992], ["O", 0.6706, 0.2989, 0.2623], ["O", 0.798, 0.2319, 0.8678], ["O", 0.1682, 0.3683, 0.3835], ["O", 0.637, 0.2885, 0.7011], ["Si", 0.8759, 0.9821, 0.8441], ["O", 0.3191, 0.1949, 0.6441], ["O", 0.1345, 0.6153, 0.5937], ["O", 0.9022, 0.244, 0.6827], ["Si", 0.6931, 0.0071, 0.5523], ["B", 0.5801, 0.9071, 0.8572], ["O", 0.9921, 0.8684, 0.4943], ["O", 0.3831, 0.455, 0.325], ["B", 0.8881, 0.8901, 0.4766], ["O", 0.0254, 0.9343, 0.7243], ["Si", 0.9603, 0.1813, 0.3018], ["O", 0.325, 0.0215, 0.404], ["O", 0.7741, 0.6634, 0.8243], ["O", 0.4269, 0.1058, 0.3147], ["O", 0.2175, 0.889, 0.7679], ["O", 0.3397, 0.4283, 0.6698], ["Si", 0.2043, 0.2475, 0.5375], ["O", 0.4856, 0.7723, 0.87], ["B", 0.1283, 0.7732, 0.7928], ["Si", 0.0002, 0.3142, 0.3887], ["Si", 0.5815, 0.781, 0.3194], ["Si", 0.96, 0.2832, 0.8549], ["Si", 0.6424, 0.1778, 0.8471], ["O", 0.7049, 0.5325, 0.6614], ["O", 0.2637, 0.9829, 0.6833], ["B", 0.4813, 0.4491, 0.5046], ["B", 0.5175, 0.5051, 0.3094], ["O", 0.9095, 0.9344, 0.7938], ["O", 0.7888, 0.3636, 0.5195], ["Si", 0.3999, 0.4687, 0.834], ["O", 0.9983, 0.5535, 0.2966], ["Si", 0.301, 0.0741, 0.3534], ["O", 0.1304, 0.2569, 0.2978], ["O", 0.9062, 0.6642, 0.2305], ["O", 0.3811, 0.19, 0.825], ["Si", 0.5391, 0.1597, 0.5835], ["O", 0.0596, 0.2265, 0.5155], ["O", 0.203, 0.0984, 0.5355], ["O", 0.8989, 0.5134, 0.8386], ["O", 0.0516, 0.7833, 0.8293], ["B", 0.545, 0.2633, 0.4917], ["O", 0.5397, 0.6524, 0.6634], ["Si", 0.9278, 0.1534, 0.4798], ["B", 0.9534, 0.3728, 0.6613], ["O", 0.1956, 0.9478, 0.3161], ["O", 0.4967, 0.18, 0.5311], ["B", 0.3496, 0.6697, 0.8739], ["B", 0.4747, 0.2848, 0.8574], ["O", 0.0201, 0.5892, 0.5108], ["B", 0.3074, 0.2237, 0.7931], ["O", 0.4806, 0.7619, 0.4438], ["Si", 0.7415, 0.984, 0.2392], ["O", 0.7347, 0.1206, 0.2184], ["O", 0.9015, 0.2809, 0.2824], ["O", 0.3279, 0.6196, 0.6325], ["O", 0.6249, 0.4343, 0.7734], ["O", 0.4374, 0.7552, 0.3473], ["O", 0.744, 0.8921, 0.1952], ["B", 0.9014, 0.4725, 0.5156], ["O", 0.6764, 0.8539, 0.368], ["B", 0.1859, 0.5636, 0.6274], ["O", 0.5645, 0.3966, 0.4909], ["O", 0.2554, 0.1469, 0.7531], ["Si", 0.6878, 0.6639, 0.6774], ["O", 0.6525, 0.2126, 0.7904], ["O", 0.5772, 0.2622, 0.8748], ["O", 0.2917, 0.339, 0.8003], ["Si", 0.6606, 0.5957, 0.7823], ["O", 0.1446, 0.6653, 0.2185], ["B", 0.9117, 0.4691, 0.3322], ["B", 0.6783, 0.696, 0.5178], ["O", 0.7114, 0.9357, 0.8449], ["O", 0.7924, 0.9684, 0.5839], ["O", 0.089, 0.191, 0.6737], ["O", 0.268, 0.1989, 0.3628], ["B", 0.6705, 0.3839, 0.298], ["O", 0.013, 0.3746, 0.8057], ["Si", 0.1618, 0.6896, 0.5427], ["O", 0.2069, 0.3027, 0.5909], ["O", 0.9799, 0.1505, 0.8461], ["O", 0.9223, 0.0159, 0.4557], ["O", 0.0561, 0.3788, 0.8988], ["O", 0.544, 0.0098, 0.8558], ["Si", 0.7065, 0.3877, 0.6544], ["O", 0.1754, 0.8423, 0.5459], ["O", 0.714, 0.6859, 0.734], ["O", 0.7716, 0.4319, 0.3326], ["Si", 0.4629, 0.0445, 0.4329], ["O", 0.7496, 0.7872, 0.4812], ["O", 0.4101, 0.9388, 0.4778], ["H", 0.26, 0.8526, 0.2378], ["H", 0.7391, 0.8034, 0.2011], ["H", 0.2023, 0.6222, 0.2181], ["H", 0.9369, 0.7463, 0.2502], ["H", 0.9448, 0.6668, 0.9287], ["H", 0.1569, 0.5993, 0.8926], ["H", 0.8786, 0.8354, 0.9028], ["H", 0.1552, 0.4142, 0.8919]]}, "definitions": "The barrier for holes is the channel's valence edge less the insulator's, and that for electrons is the insulator's conduction edge less the channel's. By our own rule, the glass's valence edge passes over one filled level for every 20 anions, which in oxides usually puts it 0.2 to 0.7 eV under the highest, and with nitrogen can put it further. Its conduction edge passes over up to as many empty levels that are spread over fewer than ten atoms.", "run_times": ["r²SCAN and HSE06 on the channel in our DFT code, 2 runs (3 to 12 atoms): 22 to 28 s each on 16 vCPUs (AMD EPYC, Intel Xeon).", "melt, quench and vibrations of the glass with PET-MAD, 6 runs (126 atoms): 2,717 to 3,313 s each on 4 vCPUs (AMD EPYC).", "r²SCAN relaxation of the glass in our DFT code, 6 runs (126 atoms): 132 to 753 s each on 16 vCPUs (AMD EPYC, Intel Xeon).", "levels of the glass in our DFT code, once with HSE06 and twice with dielectric-dependent PBE0, 6 runs (126 atoms): 256 to 640 s each on 16 vCPUs (AMD EPYC, Intel Xeon).", "melt and quench of the film with PET-MAD, 16 runs (152 atoms): 2,325 to 2,898 s each on 4 vCPUs (AMD EPYC).", "relaxation of the sheet on the film with PET-MAD and D3, 16 runs (188 atoms): 467 to 766 s each on 4 vCPUs (AMD EPYC).", "r²SCAN+rVV10 relaxation of the stack in our DFT code, 16 runs (188 atoms): 66 to 157 s each on 16 vCPUs (AMD EPYC, Intel Xeon)."]}